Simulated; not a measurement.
{"formula": "RbCu2TaTe4", "space_group": "Ama2", "property": "piezoelectric response", "method": {"name": "r²SCAN+rVV10, from the Berry phases and stresses of strained cells, the Born charges and the vibrations at Γ, at 0 K, with the response to a field in r²SCAN", "program": "dft", "known_error": "In our tests of r²SCAN on three crystals like wurtzite, d₃₃ was 2 to 20% from the measured one, and a soft crystal's coefficients, or those whose electrons' and atoms' parts largely cancel, can be much further off."}, "notes": ["The coefficients are the independent ones of one domain, in Voigt's notation, with x along a and y in the plane of a and b. e is for a held strain, and d for a free crystal. Both change sign in the inverted crystal.", "The values leave out spin–orbit coupling.", "The remaining notes are on the crystal's structure and ground state.", "r²SCAN+rVV10 puts Cu's and Ag's filled d levels too high, so such a compound's gap is typically 0.6 to 1.1 eV too narrow, and can close."], "structure": {"cell": {"a": 8.153, "b": 20.351, "c": 5.95}, "sites": [["Rb", "4b", 0.25, 0.186, 0], ["Cu", "4a", 0, 0, 0.2538], ["Cu", "4b", 0.25, 0.396, 0.2438], ["Ta", "4b", 0.25, 0.3957, 0.7435], ["Te", "4b", 0.25, 0.2907, 0.491], ["Te", "4b", 0.25, 0.5018, 0.4845], ["Te", "8c", 0.0123, 0.1052, 0.4985]], "relaxed_in": "r²SCAN+rVV10", "starting_structure": "a calculated one from the Materials Project"}, "values": {"largest_longitudinal_e_C_per_m2": 0.12, "largest_longitudinal_d_pC_per_N": 3.7, "largest_shear_d_pC_per_N": 9.3, "size_of_hydrostatic_d_pC_per_N": 1.2, "largest_longitudinal_g_mV_m_per_N": 39.9, "largest_thickness_coupling_k2_percent": 0.3, "largest_shear_thickness_coupling_k2_percent": 1.1, "largest_clamped_film_e31f_C_per_m2": 0.12, "largest_harvesting_figure_GPa": 0.16, "e_C_per_m2": {"e15": 0.13, "e24": 0.05, "e31": -0.01, "e32": 0.03, "e33": 0.09}, "d_pC_per_N": {"d15": 9.3, "d24": 3.3, "d31": -0.8, "d32": 0.2, "d33": 1.7}, "elastic_constants_GPa": {"C11": 47.4, "C12": 9.6, "C13": 13.3, "C22": 33.2, "C23": 17.7, "C33": 57.8, "C44": 14.4, "C55": 13.7, "C66": 1.7}}, "ground_state": {"method": "r²SCAN+rVV10", "program": "dft", "energy_above_hull_meV_per_atom": 0, "magnetic_order": "none"}, "notes_on_the_results": {"notes": ["The longitudinal e is largest in size along (x, y, z) = (0.68, 0.00, 0.73), at +0.12 C/m². Of that, −0.15 comes from the electrons with the atoms held, and +0.27 from the atoms' shifts.", "A plate's most nearly longitudinal thickness vibration has a coupling k² of up to 0.3%, with the plate's normal along (x, y, z) = (0.69, 0.00, 0.72). Along it, the static permittivity with the cell held is 10.1, and the stiffness against stretching is 47 GPa. A shear thickness vibration's k² is up to 1.1%, with the normal along a. Its motion is along (x, y, z) = (0.00, 0.00, 1.00), with an e of 0.13 C/m² in size and a stiffness at zero field of 13.7 GPa. The static permittivity along that normal is 11.5.", "In a film that its substrate holds in the plane, the transverse coefficient e₃₁,f, which is the charge on its faces for a stretch in the plane, is up to 0.12 C/m² in size, with the film's normal along (x, y, z) = (0.85, 0.00, 0.53). With that normal, e₃₁,f is −0.12 C/m² for a stretch along (x, y, z) = (−0.53, 0.00, 0.85), against −0.03 for one across that. Of the −0.12, +0.12 comes from the electrons with the atoms held, and −0.24 from the atoms' shifts, to which the vibration at 230 cm⁻¹ (49% Te and 42% Ta, by kinetic energy) gives −0.15. The harvesting figure e₃₁,f²/ε is up to 0.16 GPa, with the normal along (x, y, z) = (0.83, 0.00, 0.56), where the film's relative permittivity is 10.7.", "In size, the largest longitudinal d is 3.7 pC/N, along (x, y, z) = (0.76, 0.00, 0.65). The largest voltage coefficient g of a plate with electrodes on its faces, which is d over the free crystal's permittivity, both along its normal, is 39.9 mV m/N, along (x, y, z) = (0.72, 0.00, 0.69). The largest shear coefficient of any cut is 9.3 pC/N in size, with the field along a, and the shear in a plane that contains the field. The hydrostatic coefficient, which is the polarisation that an equal pressure on all sides gives, is 1.2 pC/N in size. For a field along the polar axis, in whichever sense gives the larger result, the least of the three principal strain coefficients is −0.8 pC/N. That is no further from zero than its error of 0.8 pC/N, so its sign isn't settled."]}, "run_times": {"this_property": ["r²SCAN+rVV10 finite-difference Γ-point phonons with their ground state (16 atoms, 48 k-points): 4.8 min on 16 vCPUs (AMD EPYC).", "r²SCAN DFPT permittivity and Born charges with their ground state (16 atoms, 48 k-points, further k-points of its own for the field's response): 5 s on one H100 GPU.", "r²SCAN+rVV10 single point with Berry-phase polarisation, 7 runs (16 atoms, 144 k-points): 2.3 to 3.5 min each on 16 vCPUs (AMD EPYC), summing to 19 min.", "Together these used 6.4 vCPU-hours and 5 s of an H100."]}}